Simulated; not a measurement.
{"formula": "MgHgSe2", "space_group": "Pmn2_1", "property": "lattice thermal conductivity", "of": {"temperature_K": 300}, "method": {"name": "the phonons' Boltzmann equation with three-phonon, four-phonon and isotope scattering, and wave-like tunnelling between branches, on forces from r²SCAN+rVV10", "program": "The DFT code, phono3py 4.13 and FourPhonon 1.3, with our own scripts for the force constants", "known_error": "In our test of r²SCAN near 300 K on 7 crystals with such strongly damped phonons, it was typically a factor of 1.4 from the measured value, and mostly too low."}, "notes": ["Mg and Hg are ordered here on sites with like surroundings, over which a real sample may mix them at random. The conductivity is the ordered model's. Scattering by disorder is left out, so the disordered alloy's may be several times lower, above all where it mixes unlike masses.", "The conductivity is a mean over directions, for the perfect lattice as it is at 0 K, whether or not that survives to this temperature.", "The force constants were fitted to the forces in 178 randomly displaced supercells, with Born charges found by perturbation theory with r²SCAN.", "The strongest bonds set the cubic forces' share, which says little of a loosely held atom.", "The carriers' medians are weighted by the heat that each mode carries, and that of the free path needn't be the product of the other two. These medians follow whichever modes still carry the heat, so more scattering can raise them.", "The carriers' speed along a direction is only its part that way, and the figures that name no direction are of the mean.", "Branches are counted from the lowest at each wavevector.", "The phonons' mesh has 1,485 wavevectors, and a listed mode's share of the heat is that of all its equivalent wavevectors together. The modes nearest Γ also stand for the longer waves that the mesh misses, so their shares, and those of the lowest frequencies, depend on the mesh. The four-phonon rates are sampled at random, so the lifetime and share of a mode that is scattered mostly that way can be far off.", "Tunnelling between branches is in the conductivity, and is left out of the shares of the heat and of the medians.", "An element's sites are numbered in the order in which the structure lists them.", "Wavevectors q are in the reciprocal axes of the conventional cell.", "The values leave out spin–orbit coupling.", "The remaining notes are on the crystal's structure and ground state.", "Without spin–orbit coupling, a narrow gap in r²SCAN+rVV10 of a compound of Sb, Te, Hg or Tl can be too wide as well as too narrow."], "caution": "Some of these results are doubtful; see the notes after them.", "structure": {"cell": {"a": 4.28, "b": 8.49, "c": 6.04}, "sites": [["Mg", "2a", 0, 0.1226, 0], ["Hg", "2a", 0, 0.6329, 0.0058], ["Se", "2a", 0, 0.3696, 0.2439], ["Se", "2a", 0, 0.8865, 0.266]], "relaxed_in": "r²SCAN+rVV10", "starting_structure": "a calculated one from the Alexandria database"}, "values": {"conductivity_W_per_m_K": 0.74, "conductivity_by_axis_W_per_m_K": {"a": 1.1, "b": 0.43, "c": 0.7}, "isotopically_pure_conductivity_W_per_m_K": 0.75, "conductivity_in_100_nm_grains_W_per_m_K": 0.63, "conductivity_by_axis_within_one_100_nm_grain_W_per_m_K": {"a": 0.99, "b": 0.36, "c": 0.54}, "frequency_below_which_heat_is_carried_in_100_nm_grains_cm-1": {"50%": 64, "90%": 101}, "percent_of_heat_by_the_lowest_three_branches_in_100_nm_grains": 26, "lattice_thermal_diffusivity_mm2_per_s": 0.52, "isochoric_heat_capacity_MJ_per_m3_K": 1.43, "heat_carriers": {"median_free_path_nm": 7.1, "median_speed_km_per_s": 1.5, "median_lifetime_ps": 4.1, "percent_of_heat_capacity_that_carries_half_the_heat": 2.1}, "heat_carriers_along_the_best_direction": {"median_speed_km_per_s": 1.4, "median_lifetime_ps": 3.6, "percent_of_heat_capacity_that_carries_half_the_heat": 1.9}, "heat_carriers_along_the_worst_direction": {"median_speed_km_per_s": 0.89, "median_lifetime_ps": 5.2, "percent_of_heat_capacity_that_carries_half_the_heat": 0.38}, "frequency_below_which_heat_is_carried_cm-1": {"50%": 52, "90%": 98}, "percent_of_heat_by_frequency_cm-1": {"0 to 20": 33, "20 to 40": 10, "40 to 60": 12, "60 to 80": 21, "80 to 100": 15, "100 to 120": 5, "over 120": 4}, "percent_of_heat_by_branch": {"1": 15, "2": 17, "3": 4, "4": 3, "5": 6, "6": 4, "7 to 24": 50}, "modes_that_carry_the_most_heat": [{"branch": 1, "at": "q = (0, 0, 1/11)", "equivalent_wavevectors": 2, "frequency_cm-1": 9, "speed_km_per_s": 1.7, "lifetime_ps": 120, "percent_of_heat": 2.8}, {"branch": 2, "at": "q = (0, 0, 1/11)", "equivalent_wavevectors": 2, "frequency_cm-1": 9, "speed_km_per_s": 1.6, "lifetime_ps": 100, "percent_of_heat": 2.2}, {"branch": 2, "at": "q = (0, 1/9, 0)", "equivalent_wavevectors": 2, "frequency_cm-1": 9, "speed_km_per_s": 2.1, "lifetime_ps": 78, "percent_of_heat": 2.1}, {"branch": 2, "at": "q = (1/15, 0, 0)", "equivalent_wavevectors": 2, "frequency_cm-1": 10, "speed_km_per_s": 1.9, "lifetime_ps": 72, "percent_of_heat": 2.1}, {"branch": 2, "at": "q = (1/15, 0, 1/11)", "equivalent_wavevectors": 4, "frequency_cm-1": 11, "speed_km_per_s": 1.5, "lifetime_ps": 68, "percent_of_heat": 2.0}, {"branch": 1, "at": "q = (0, 1/9, 1/11)", "equivalent_wavevectors": 4, "frequency_cm-1": 9, "speed_km_per_s": 1.6, "lifetime_ps": 58, "percent_of_heat": 1.9}, {"branch": 2, "at": "q = (1/15, 1/9, 1/11)", "equivalent_wavevectors": 8, "frequency_cm-1": 17, "speed_km_per_s": 1.7, "lifetime_ps": 24, "percent_of_heat": 1.6}, {"branch": 2, "at": "q = (0, 1/9, 1/11)", "equivalent_wavevectors": 4, "frequency_cm-1": 10, "speed_km_per_s": 1.4, "lifetime_ps": 60, "percent_of_heat": 1.5}], "heat_capacity_weighted_anharmonic_linewidth_percent_of_frequency": 6.2, "that_linewidth_without_four_phonon_scattering_percent": 3.4, "cubic_forces_at_classical_thermal_displacements_percent_of_harmonic": 26, "four_phonon_percent_of_heat_carrying_phonons_scattering": 38, "tunnelling_percent_of_conductivity": 14}, "ground_state": {"method": "r²SCAN+rVV10", "program": "dft", "energy_above_hull_meV_per_atom": 35, "magnetic_order": "none"}, "notes_on_the_results": {"notes": ["The conductivity would be 97% higher without four-phonon scattering, and unchanged in the relaxation-time approximation. The rise without four-phonon scattering is more than those collisions' share suggests, partly since it rests on modes with little other scattering, which are sampled coarsely.", "Our own correction for the longest sound waves, which phono3py's mesh samples poorly, gives 8% of the conductivity.", "The grains' walls are taken to scatter every phonon. The conductivity in grains includes 0.10 W/(m K) of tunnelling, which was calculated again with the walls' scattering added to the modes' widths. The values by axis within one grain include tunnelling.", "Tunnelling isn't calculated again for the mean values without four-phonon scattering and with one isotope of each element, but is held at 0.10 W/(m K).", "By the fitted force constants, the lowest optical mode at Γ is 17 cm⁻¹, moving the atoms mostly along a, with 85% of its kinetic energy on Hg and 15% on Se (15% on Se1); and the lowest mode of the waves that double the cell, at q = (0, 1/2, 0), is 16 cm⁻¹, moving the atoms mostly along a, with 82% of its kinetic energy on Hg and 17% on Se (15% on Se1). Under 40 cm⁻¹ the fit can be off by tens of cm⁻¹, and can hide a weak instability. A mode can be low because its atoms are heavy, so these shares needn't show which atom is held most loosely.", "At 300 K its phonons are strongly damped. Heat then also shifts their frequencies, which is left out, and can change the value by a third or more.", "The fitted force constants give no imaginary phonon.", "Its harmonic spectrum, by frozen waves, leaves it unsettled whether any mode is imaginary."]}, "run_times": {"this_property": ["Drawing of randomly displaced supercells: 2 s on 4 vCPUs (AMD EPYC).", "r²SCAN+rVV10 single point, 176 runs: from 12 s (24 atoms, 12 k-points) to 3.1 min (40 atoms, 8 k-points) on 4 vCPUs, summing to 1.8 h.", "r²SCAN+rVV10 single point (40 atoms, 24 k-points): 4 s on one H100 GPU.", "r²SCAN+rVV10 single point, 5 runs: from 8 s to 15 s (both of those: 40 atoms, 6 k-points) on 16 vCPUs (AMD EPYC), summing to 55 s.", "r²SCAN DFPT permittivity and Born charges with their ground state (8 atoms, 108 k-points, 256-point k-mesh for the density and further k-points of its own for the field's response): 4.6 min on 4 vCPUs (Intel Xeon Platinum 8488C).", "phono3py and FourPhonon, phonon Boltzmann transport with three-phonon scattering and randomly sampled four-phonon processes, after a fit of force constants to given forces (8 atoms, 1,485 three-phonon q-points): 3.9 min on 16 vCPUs (AMD EPYC).", "Together these used 8.8 vCPU-hours and 4 s of an H100."]}}